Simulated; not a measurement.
{"formula": "Hf2MoZn2", "space_group": "Cmmm", "property": "relaxed structure and formation energy", "method": {"name": "r²SCAN", "program": "dft", "known_error": "On alloys and other crystals with few anions or none in our tests, it missed measured formation enthalpies by 0.05 eV per atom and volumes by 1.5% on average. Its competing phases and elements may have used any of our builds. Put on one zero, their energies agreed within 0.13 meV per atom in nine of ten, but about one magnetic run in fifty ended in another state."}, "notes": ["A learned potential took the relaxation's first steps, and DFT finished it. No distortion of lower symmetry was looked for, except any that an order of spins or orbitals brings, so the crystal may be unstable against one.", "The values with spin–orbit coupling rest on a further run, with no atom moved. All the others leave it out.", "The hull is built from a list of measured and predicted phases of these elements, in the same method. Most of those were relaxed by a learned potential and then loosely by DFT, which in a few left the potential's cell as it was.", "In our tests the cohesive energies of 22 transition metals missed by 0.4 eV per atom on average, and a compound carries its elements' errors in proportion.", "The states at the Fermi level are averaged over about 0.1 eV.", "The formation energy is relative to hcp Hf, bcc Mo and hcp Zn.", "Our list of phases has no other structure of this formula, so none was compared."], "structure": {"cell": {"a": 3.657, "b": 14.37, "c": 3.369}, "sites": [["Hf", "4i", 0, 0.1062, 0], ["Mo", "2c", 0.5, 0, 0.5], ["Zn", "4j", 0, 0.303, 0.5]], "relaxed_in": "r²SCAN", "before_relaxation": {"source": "a calculated one from the Alexandria database", "space_group": "Cmmm", "cell": {"a": 3.658, "b": 14.564, "c": 3.39}, "sites": [["Hf", "4i", 0, 0.1047, 0], ["Mo", "2c", 0.5, 0, 0.5], ["Zn", "4j", 0, 0.3041, 0.5]]}}, "values": {"formation_energy_eV_per_atom": -0.135, "energy_above_hull_meV_per_atom": 100, "cohesive_energy_eV_per_atom": 4.39, "band_gap_eV": 0.0, "states_at_fermi_level_per_eV_per_atom": 0.73, "unenhanced_sommerfeld_coefficient_mJ_per_K2_per_mol_of_atoms": 1.73, "density_g_per_cm3": 10.95, "volume_Å3_per_atom": 17.7, "magnetic_order": "none", "formation_energy_with_spin_orbit_eV_per_atom": -0.137, "band_gap_with_spin_orbit_eV": 0.0, "states_at_fermi_level_with_spin_orbit_per_eV_per_atom": 0.71, "dimensions_of_bonding": 3, "is_polar": false, "nearest_neighbours_Å": {"Zn–Zn": 2.38, "Hf–Zn": 2.81, "Mo–Zn": 2.83}, "neighbours": {"Hf": "6 Zn (4 at 2.81 and 2 at 3.29 Å), 4 Mo at 2.92 Å and 3 Hf (1 at 3.05 and 2 at 3.37 Å)", "Mo": "2 Zn at 2.83 Å, 8 Hf at 2.92 Å and 2 Mo at 3.37 Å", "Zn": "2 Zn at 2.38 Å (100° apart), 6 Hf (4 at 2.81 and 2 at 3.29 Å) and 1 Mo at 2.83 Å"}, "lowest_mixture_of_other_formulas": [{"formula": "Hf6Zn7", "space_group": "R-3m", "share_of_atoms": 0.52, "formation_energy_eV_per_atom": -0.256, "structure_is_from": "OQMD"}, {"formula": "HfMo2", "space_group": "Fd-3m", "share_of_atoms": 0.3, "formation_energy_eV_per_atom": -0.166, "structure_is_from": "the Materials Project"}, {"formula": "HfZn2", "space_group": "Fd-3m", "share_of_atoms": 0.18, "formation_energy_eV_per_atom": -0.288, "structure_is_from": "the Materials Project"}], "energy_above_that_mixture_meV_per_atom": 100}, "notes_on_the_results": {"notes": ["No lower state came from starting with parallel or opposed spins."]}, "run_times": {"relaxation_and_ground_state": ["The learned potential PET-MAD, first guess at the structure, which DFT may not use (5 atoms): 13 s on 4 vCPUs (AMD EPYC).", "r²SCAN single point, 9 runs: from 5 s (5 atoms, 96 k-points, spin-polarised) to 17 s (10 atoms, 192 k-points, spin-polarised, light settings) on 4 vCPUs, summing to 96 s.", "r²SCAN single point, 2 runs (10 atoms, 192 k-points, spin-polarised, light settings): 9 to 11 s each on 16 vCPUs (AMD EPYC).", "r²SCAN relaxation (5 atoms, 432 k-points, 6 steps): 14 s on 4 vCPUs (AMD EPYC).", "r²SCAN single point with band energies (5 atoms, 512 k-points, bands at 418 k-points): 22 s on 4 vCPUs (Intel Xeon).", "r²SCAN single point with density of states (5 atoms, 256 k-points, 2,048-point k-mesh for the density of states): 20 s on 4 vCPUs (Intel Xeon).", "r²SCAN+SOC single point with density of states (5 atoms, 256 k-points, 2,048-point k-mesh for the density of states): 12 s on 16 vCPUs (AMD EPYC).", "Together these used 20 vCPU-minutes."]}}